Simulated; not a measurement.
{"formula": "C8H12Cl2N4Zn", "space_group": "P-1", "property": "refractive index and optical absorption", "method": {"name": "r²SCAN+rVV10 by independent particles, moved to HSE06's gap, without excitons, local fields, phonons or spin–orbit coupling", "program": "dft", "known_error": "In our tests on three crystals of molecules or rare-gas atoms the refractive index was 6 to 9% too high, partly because their relaxed cells are denser than the measured ones."}, "notes": ["Local fields, which are strong in a molecule or a molecular ion, would lower the index most along its bonds, and can halve the birefringence.", "The onsets rest on HSE06's gap, which is too narrow in such crystals, and leave out excitons, which lower a real edge and so take back much of that error, or reverse it. In our two tests, that gap lay 0.3 and 0.4 eV above the measured edge of absorption.", "Coordinates of k are in the reciprocal axes of the conventional cell.", "The remaining notes are on the crystal's structure and ground state.", "In a crystal of molecules, the gap in r²SCAN+rVV10 was typically 35 to 45% narrower than by G₀W₀ in our tests."], "values": {"refractive_index_at_long_wavelengths": 1.74, "electronic_permittivity": 3.01, "refractive_index_at_589_nm": 1.77, "refractive_index_at_589_nm_by_polarisation": {"at 35° from a": 1.61, "at 28° from b": 1.81, "at 40° from c": 1.89}, "birefringence_at_long_wavelengths": 0.243, "birefringence_at_589_nm": 0.28, "abbe_number": 26, "onset_of_direct_absorption_at_1_per_μm_eV": 3.96, "onset_above_band_gap_eV": 0.42, "onset_of_direct_absorption_at_10_per_μm_eV": 4.45, "direct_absorption_at_589_nm_per_μm": 0, "efficiency_of_an_ideal_solar_cell_0.5_μm_thick_by_direct_absorption_percent": 0.4}, "structure": {"cell": {"a": 6.874, "b": 8.867, "c": 9.891, "alpha": 70.19, "beta": 75.08, "gamma": 84.02}, "sites": [["Zn", "2i", 0.1809, 0.3708, 0.1721], ["C", "2i", 0.0609, 0.9234, 0.7014], ["C", "2i", 0.1519, 0.0768, 0.6813], ["C", "2i", 0.1491, 0.8323, 0.5981], ["C", "2i", 0.1663, 0.5934, 0.5543], ["C", "2i", 0.191, 0.0813, 0.0775], ["C", "2i", 0.2904, 0.8944, 0.465], ["C", "2i", 0.3068, 0.6573, 0.421], ["C", "2i", 0.3811, 0.1776, 0.9929], ["N", "2i", 0.0876, 0.1441, 0.1946], ["N", "2i", 0.0859, 0.6817, 0.6401], ["N", "2i", 0.3318, 0.3496, 0.9646], ["N", "2i", 0.3664, 0.8082, 0.3755], ["H", "2i", 0.0522, 0.1458, 0.7446], ["H", "2i", 0.0909, 0.0967, 0.0035], ["H", "2i", 0.1172, 0.4703, 0.593], ["H", "2i", 0.1944, 0.1509, 0.5651], ["H", "2i", 0.2277, 0.9535, 0.1197], ["H", "2i", 0.2363, 0.3873, 0.8956], ["H", "2i", 0.2922, 0.0505, 0.719], ["H", "2i", 0.342, 1.0168, 0.4279], ["H", "2i", 0.3693, 0.5842, 0.3509], ["H", "2i", 0.4462, 0.1501, 0.8906], ["H", "2i", 0.4583, 0.4162, 0.9153], ["H", "2i", 0.4925, 0.1474, 0.0598], ["Cl", "2i", 0.1284, 0.6431, 0.1077], ["Cl", "2i", 0.4313, 0.3123, 0.2975]], "relaxed_in": "r²SCAN+rVV10", "starting_structure": "a measured one from the Crystallography Open Database"}, "ground_state": {"method": "r²SCAN+rVV10", "program": "dft", "energy_above_hull_meV_per_atom": 189, "magnetic_order": "none"}, "notes_on_the_results": {"notes": ["Every transition is moved up by 1.18 eV, which makes the least direct gap 3.57 eV, as in HSE06. The band gap in HSE06 is 3.54 eV, and without phonons nothing is absorbed between the two.", "The transition across r²SCAN+rVV10's least direct gap, at the zone-boundary point k = (0, 0, 0.5), is weak: its Kane energy 2|p|²/m is 0.02 eV, as a mean over polarisations. No transition at that point up to 3.0 eV higher has a mean Kane energy of 1 eV.", "Direct absorption that is under 1 per μm, but can still matter in a thick piece, begins at the least direct gap of 3.57 eV.", "Some polarisation reaches 1 per μm at 3.69 eV, and at 4.34 eV all of them do, a spread of 0.66 eV. The first polarisation lies at 45° from a and the last at 41° from b, 68° apart.", "Up to 11 eV, the mean ε₂, smoothed by 0.1 eV, has 5 peaks, of which the lowest in energy and the most prominent are 1.9 at 5.0 eV, 1.5 at 5.9 eV, 1.4 at 7.1 eV and 1.8 at 8.9 eV.", "The remaining notes are on the crystal's structure and ground state.", "Its volume ends 6% smaller than in the measured structure from which it began. The calculation leaves out thermal and zero-point expansion."]}, "run_times": {"this_property": ["HSE06 single point with band energies (54 atoms, 24 k-points, bands at 5 k-points): 36 s on 32 vCPUs (Intel Xeon).", "r²SCAN+rVV10 single point with independent-particle optics (54 atoms, 36 k-points, 222 bands, k·p interpolation between the k-points): 73 s on 16 vCPUs (Intel Xeon).", "r²SCAN+rVV10 single point with independent-particle optics (54 atoms, 36 k-points, 1 k-point for the optics, 71 empty bands): 30 s on 16 vCPUs (Intel Xeon).", "Together these used 47 vCPU-minutes."]}}